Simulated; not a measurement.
{"formula": "La2Pd3AgAs4", "space_group": "P-4m2", "property": "relaxed structure and formation energy", "method": {"name": "r²SCAN", "program": "dft", "known_error": "On compounds other than oxides and halides in our tests, it missed measured formation enthalpies by 0.06 eV per atom and volumes by 1.6% on average. Its competing phases and elements may have used any of our builds. Put on one zero, their energies agreed within 0.13 meV per atom in nine of ten, but about one magnetic run in fifty ended in another state."}, "notes": ["A learned potential took the relaxation's first steps, and DFT finished it. No distortion of lower symmetry was looked for, except any that an order of spins or orbitals brings, so the crystal may be unstable against one.", "The hull is built from a list of measured and predicted phases of these elements, in the same method. Most of those were relaxed by a learned potential and then loosely by DFT, which in a few left the potential's cell as it was.", "In our tests the cohesive energies of 22 transition metals missed by 0.4 eV per atom on average, and a compound carries its elements' errors in proportion.", "The states at the Fermi level are averaged over about 0.1 eV.", "A label such as Pd1 counts that element's sites, in the structure's order.", "Our list of phases has no other structure of this formula, so none was compared."], "values": {"formation_energy_eV_per_atom": -0.922, "energy_above_hull_meV_per_atom": 34, "cohesive_energy_eV_per_atom": 4.37, "band_gap_eV": 0.0, "states_at_fermi_level_per_eV_per_atom": 0.33, "unenhanced_sommerfeld_coefficient_mJ_per_K2_per_mol_of_atoms": 0.78, "density_g_per_cm3": 8.27, "volume_Å3_per_atom": 20.17, "magnetic_order": "none", "dimensions_of_bonding": 3, "is_polar": false, "nearest_neighbours_Å": {"Pd–As": 2.49, "Ag–As": 2.64, "La–As": 3.32}, "neighbours": {"La": "8 As (4 at 3.32 and 4 at 3.38 Å), 7 Pd (2 at 3.41, 4 at 3.43 and 1 at 3.57 Å) and 2 Ag at 3.41 Å [1 more As at 3.96 Å]", "Pd1": "4 As at 2.64 Å, 4 Ag at 3.17 Å and 4 La at 3.41 Å [PdAs₄ tetrahedron, angles 106 to 116°]", "Pd2": "5 As (1 at 2.49 and 4 at 2.51 Å) and 5 La (4 at 3.43 and 1 at 3.57 Å) [distorted PdAs₅ square pyramid]", "Ag": "4 As at 2.64 Å, 4 Pd at 3.17 Å and 4 La at 3.41 Å [AgAs₄ tetrahedron, angles 106 to 116°]", "As1 and As2": "4 Pd at 2.51 Å and 4 La at 3.32 Å", "As3": "3 Pd (1 at 2.49 and 2 at 2.64 Å), 2 Ag at 2.64 Å and 4 La at 3.38 Å"}, "shortest_distances_of_other_pairs_Å": {"Pd–Pd": 3.89}, "lowest_mixture_of_other_formulas": [{"formula": "LaPd2As2", "space_group": "P4/nmm", "share_of_atoms": 0.667, "formation_energy_eV_per_atom": -1.013, "structure_is_by_analogy": true}, {"formula": "LaAs", "space_group": "Fm-3m", "share_of_atoms": 0.133, "formation_energy_eV_per_atom": -1.838, "structure_is_from": "the Materials Project"}, {"formula": "PdAs2", "space_group": "Pa-3", "share_of_atoms": 0.1, "formation_energy_eV_per_atom": -0.345, "structure_is_from": "the Materials Project"}, {"formula": "Ag", "share_of_atoms": 0.1}], "energy_above_that_mixture_meV_per_atom": 34}, "structure": {"cell": {"a": 4.486, "c": 10.022}, "sites": [["La", "2g", 0, 0.5, 0.2559], ["Pd", "1a", 0, 0, 0], ["Pd", "2g", 0, 0.5, 0.6126], ["Ag", "1b", 0.5, 0.5, 0], ["As", "1c", 0.5, 0.5, 0.5], ["As", "1d", 0, 0, 0.5], ["As", "2g", 0, 0.5, 0.8606]], "relaxed_in": "r²SCAN", "before_relaxation": {"source": "a calculated one from the Alexandria database", "space_group": "P-4m2", "cell": {"a": 4.492, "c": 10.151}, "sites": [["La", "2g", 0, 0.5, 0.2567], ["Pd", "1a", 0, 0, 0], ["Pd", "2g", 0, 0.5, 0.6161], ["Ag", "1b", 0.5, 0.5, 0], ["As", "1c", 0.5, 0.5, 0.5], ["As", "1d", 0, 0, 0.5], ["As", "2g", 0, 0.5, 0.861]]}}, "notes_on_the_results": {"notes": ["Through its 8 As, La shares faces with 4 La and 5 Pd, edges with 4 La, 2 Pd and 2 Ag, and corners with 4 La, 8 Pd and 4 Ag. Through its 4 As, Pd1 shares edges with 4 La and 4 Ag, and corners with 8 La and 8 Pd (Pd–As–Pd 116 to 122°). Through its 5 As, Pd2 shares faces with 5 La, edges with 4 Pd, and corners with 4 La, 6 Pd (Pd–As–Pd 122 to 127°) and 2 Ag. Through its 4 As, Ag shares edges with 4 La and 4 Pd, and corners with 8 La, 4 Pd and 4 Ag (Ag–As–Ag 116°).", "The formation energy is relative to double hcp La, fcc Pd (ferromagnetic in r²SCAN, unlike the real metal; the moments lower that metal by about 10 meV per Pd atom), fcc Ag and black As (not its usual form).", "No lower state came from starting with parallel or opposed spins."]}, "run_times": {"relaxation_and_ground_state": ["The learned potential PET-MAD, first guess at the structure, which DFT may not use (10 atoms): 10 s on 4 vCPUs (Intel Xeon).", "r²SCAN single point, 9 runs (10 atoms): from 15 s (192 k-points, light settings) to 25 s (192 k-points, spin-polarised, light settings) on 4 vCPUs (AMD EPYC), summing to 3.0 min.", "r²SCAN single point, 3 runs (20 atoms, spin-polarised, light settings): from 19 s (98 k-points) to 30 s (96 k-points) on 16 vCPUs (AMD EPYC), summing to 69 s.", "r²SCAN relaxation, 2 runs (10 atoms): 13 s (196 k-points, 5 steps) and 17 s (432 k-points, 4 steps) on 16 vCPUs (AMD EPYC).", "r²SCAN single point with band energies (10 atoms, 216 k-points, bands at 115 k-points): 14 s on 16 vCPUs (AMD EPYC).", "Together these used 43 vCPU-minutes."]}}